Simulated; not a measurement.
{"formula": "Li5Pt2H9", "space_group": "I4/mcm", "property": "refractive index and optical absorption", "method": {"name": "r²SCAN by independent particles, moved to HSE06's gap, without excitons, local fields, phonons or spin–orbit coupling", "program": "dft", "known_error": "In our tests on 54 crystals with direct gaps over 1.2 eV, it missed the refractive index measured below the gap by 3% on average, while Abbe numbers were about a quarter too high, and absorption near the edge was often only half the measured."}, "notes": ["If p, d or f levels of Pt form a band edge, spin–orbit coupling mixes them, which can brighten a weak or forbidden transition, though not one that parity forbids.", "The onsets share the error of HSE06's gap. In our tests on nine compounds of Pd, Pt or Ir without moments, none an oxide, fluoride or chloride, HSE06 missed the measured gap by 0.3 eV on average, either way."], "caution": "Some of these results are doubtful; see the notes after them.", "structure": {"cell": {"a": 8.314, "c": 8.465}, "sites": [["Li", "4c", 0, 0, 0], ["Li", "16l", 0.149, 0.649, 0.1581], ["Pt", "8h", 0.3421, 0.8421, 0], ["H", "4d", 0, 0.5, 0], ["H", "32m", 0.0743, 0.2283, 0.1353]], "relaxed_in": "r²SCAN", "starting_structure": "a calculated one from the Materials Project"}, "values": {"refractive_index_at_long_wavelengths": 2.25, "electronic_permittivity": 5.06, "refractive_index_at_589_nm": 2.4, "refractive_index_at_589_nm_by_polarisation": {"across c": 2.47, "along c": 2.25}, "birefringence_at_long_wavelengths": 0.141, "birefringence_at_589_nm": 0.218, "abbe_number": null, "onset_of_direct_absorption_at_1_per_μm_eV": 3.25, "onset_above_band_gap_eV": 2.51, "onset_of_direct_absorption_at_10_per_μm_eV": 3.55, "direct_absorption_at_589_nm_per_μm": 0.036, "efficiency_of_an_ideal_solar_cell_0.5_μm_thick_by_direct_absorption_percent": 0.7}, "ground_state": {"method": "r²SCAN", "program": "dft", "energy_above_hull_meV_per_atom": 4, "magnetic_order": "none"}, "notes_on_the_results": {"notes": ["Every transition is moved up by 0.70 eV, which makes the least direct gap 1.81 eV, as in HSE06. The band gap in HSE06 is 0.74 eV, and without phonons nothing is absorbed between the two.", "The transition across r²SCAN's least direct gap, at Γ, is forbidden or nearly so: its Kane energy 2|p|²/m is under 0.01 eV. No transition at that point up to 3.0 eV higher has a mean Kane energy of 1 eV.", "Direct absorption that is under 1 per μm, but can still matter in a thick piece, begins at the least direct gap of 1.81 eV.", "The polarisations' onsets lie close together: their spread, from where one reaches 1 per μm to where all do, is 0.04 eV.", "Up to 9 eV, the mean ε₂, smoothed, has peaks of 9.7 at 4.2 eV and 5.2 at 7.7 eV.", "Light of 589 nm lies above the direct gap, so the index there is the real part of a complex one, which we haven't tested and which can change fast with the wavelength. The mean index rises by 0.1368 from 656 to 486 nm, for an Abbe number of 10.2, which doesn't count, since the crystal absorbs at or near those wavelengths.", "Sunlight (AM1.5G) offers 58.1 mA/cm² above the band gap of 0.74 eV, of which a film 500 nm thick on a mirror, with no reflection at its front, absorbs 2.1 by direct transitions. With only the radiative loss of a perfect absorber with that gap, a film's efficiency would be 0.7%. With so indirect a gap a real film also absorbs with a phonon's help, as silicon does, and could be far more efficient.", "The remaining notes are on the crystal's structure and ground state.", "In r²SCAN, a gap as narrow as this crystal's is often half the real one, or less."]}, "run_times": {"this_property": ["HSE06 single point (32 atoms, 4×4×4 k-mesh): 17 s on 16 vCPUs (AMD EPYC).", "HSE06 single point (32 atoms, 4×4×4 k-mesh): 74 s on 16 vCPUs (AMD EPYC).", "r²SCAN single point with independent-particle optics, 2 runs (32 atoms, 5×5×5 k-mesh): 17 s (1 k-point for the optics, 59 empty bands) and 5.3 min (94 empty bands) on 4 vCPUs (AMD EPYC).", "Together these used 47 vCPU-minutes."]}}